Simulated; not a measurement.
{"formula": "PbReO4F", "space_group": "C2/m", "property": "band gap", "method": {"name": "HSE06, without phonons or spin–orbit coupling, but for the values that name the coupling", "program": "dft"}, "notes": ["HSE06's band edges were sought on its k-mesh, at points where the ground state's bands lie at or near their edges, and where its own levels pointed to a narrower gap. So a place that symmetry doesn't fix is usually taken from those bands, and is only rough.", "The change that spin–orbit coupling makes to the gap is from HSE06 made self-consistent with it.", "In our tests on five halides of Tl or Pb, HSE06's gap with the coupling was 0.4 to 1.0 eV narrower than the measured one.", "Coordinates of k are in the reciprocal axes of the conventional cell."], "structure": {"cell": {"a": 9.666, "b": 7.869, "c": 7.353, "beta": 104.49}, "sites": [["Pb", "4i", 0.1902, 0, 0.1286], ["Re", "4i", 0.344, 0, 0.7171], ["O", "4i", 0.2303, 0, 0.4953], ["O", "4i", 0.4827, 0, 0.3007], ["O", "8j", 0.1824, 0.3223, 0.1549], ["F", "4i", 0.0338, 0, 0.8313]], "relaxed_in": "r²SCAN+rVV10", "starting_structure": "a calculated one from the Alexandria database"}, "values": {"band_gap_eV": 4.28, "gap_type": "indirect", "valence_top_at": "near k = (0.5, 0, 0.22)", "conduction_bottom_at": "zone-boundary point k = (1, 0, −0.5)", "least_direct_gap_eV": 4.49, "least_direct_gap_at": "near k = (0.65, 0, 0.3)", "band_gap_with_spin_orbit_eV": 4.16, "least_direct_gap_with_spin_orbit_eV": 4.37}, "ground_state": {"method": "r²SCAN+rVV10", "program": "dft", "energy_above_hull_meV_per_atom": 66, "band_gap_eV": 3.47, "band_gap_with_spin_orbit_eV": 3.36, "magnetic_order": "none"}, "notes_on_the_results": {"on_the_method": {"known_error": "In our tests on 35 oxides of early transition metals to which it gave over 4 eV, HSE06's gap was always wider than the measured one, mostly an edge of absorption, by 1.0 eV on average."}}, "run_times": {"this_property": ["HSE06 single point with band energies, 2 runs (14 atoms, 18 k-points): 12 s (bands at 4 k-points) and 14 s (bands at 6 k-points) on 16 vCPUs (AMD EPYC).", "HSE06+SOC single point with band energies (14 atoms, 18 k-points, bands at 4 k-points): 87 s on 16 vCPUs (Intel Xeon).", "Together these used 30 vCPU-minutes."]}}